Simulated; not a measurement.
{"formula": "Au", "space_group": "Fm-3m", "property": "sound speeds, the Debye temperature, and rough estimates of the thermal conductivity", "method": {"name": "Christoffel's equation for sound, starting from the crystal as relaxed in r²SCAN", "program": "VASP 6.6.1", "run_in": "r²SCAN", "by_quantity": ["Debye temperature, longitudinal speed of sound, transverse speed of sound: r²SCAN, from the elastic constants"], "in_general": "The elastic constants, from strained cells in the ground state's own method, give the speeds and the Debye temperature. Cahill's model gives the conductivity of a glass, and Slack's formula a rough one for the crystal, with no scattering calculated and the anharmonicity guessed from Poisson's ratio. In our test on 51 measured crystals, with r²SCAN's elastic constants, Slack's was typically off by a factor of 2.6, either way. The ground state's own program gives the stresses. Our own scripts fit the elastic constants to them, and apply the published formulas."}, "values": {"longitudinal_sound_speed_of_a_polycrystal_in_km/s": 3.09, "shear_sound_speed_of_a_polycrystal_in_km/s": 1.0, "Debye_mean_of_the_sound_speeds_in_km/s": 1.13, "highest_sound_speed_in_any_direction_in_km/s": 3.18, "lowest_sound_speed_in_any_direction_in_km/s": 0.77, "acoustic_impedance_of_a_polycrystal_in_MRayl": 57.5, "Debye_temperature_from_the_elastic_constants_in_K": 129, "least_lattice_thermal_conductivity_at_300_K_by_Cahill's_model_in_W/(m_K)": 0.4, "lattice_thermal_conductivity_at_300_K_by_Slack's_formula_in_W/(m_K)": null}, "structure": {"cell": {"a": 4.125}, "sites": [["Au", "4a", 0, 0, 0]], "relaxed_in": "r²SCAN", "starting_structure": "a measured one from the Crystallography Open Database"}, "notes_on_the_results": {"notes": ["Sound, from the elastic constants by VASP's r²SCAN: in a polycrystal 3.09 km/s lengthwise and 1.00 in shear, from a bulk modulus of 153 GPa, a shear modulus of 18.5 GPa and a density of 18.64 g/cm³. Its acoustic impedance is 57.5 MRayl.", "The three waves' speeds in km/s are 3.00, 1.19 and 1.19 along a. Over all directions they range from 0.77 to 3.18.", "Debye temperature: 129 K, from a mean speed of 1.13 km/s, which is over the single crystal's directions and weights the slowest waves most.", "Cahill's model gives 0.40 W/(m K) at 300 K for the conductivity that its lattice would have as a glass, which is roughly the least that it could have.", "In r²SCAN it is a metal, whose electrons carry and scatter heat, so Slack's estimate is left out."]}, "run_times": {"this_calculation": ["The learned potential PET-OMat, finite-difference Hessian to precondition DFT's relaxation, 2 runs (1 atom): 1 s each on 4 vCPUs (AMD EPYC).", "VASP, r²SCAN relaxation in a fixed cell for the elastic constants, 2 runs (1 atom, 28×28×28 k-mesh, 1 step): 2.1 to 2.2 min each on 16 vCPUs.", "Together these used 69 vCPU-minutes."]}}